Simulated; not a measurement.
{"formula": "NaH", "space_group": "Fm-3m", "property": "refractive index and optical absorption", "method": {"name": "r²SCAN by independent particles, moved to HSE06's gap, without excitons, local fields, phonons or spin–orbit coupling", "program": "dft", "known_error": "In our tests on 54 crystals with direct gaps over 1.2 eV, it missed the refractive index measured below the gap by 3% on average, while Abbe numbers were about a quarter too high, and absorption near the edge was often only half the measured."}, "notes": ["The remaining notes are on the crystal's structure and ground state.", "The gap in r²SCAN is typically 20 to 30% too narrow, by our tests."], "caution": "The crystal's structure or ground state is in some doubt; see the notes after the results.", "values": {"refractive_index_at_long_wavelengths": 1.65, "electronic_permittivity": 2.72, "refractive_index_at_589_nm": 1.7, "abbe_number": 20, "onset_of_direct_absorption_at_1_per_μm_eV": 5.81, "onset_above_band_gap_eV": 0.96, "onset_of_direct_absorption_at_10_per_μm_eV": 5.83, "direct_absorption_at_589_nm_per_μm": 0, "efficiency_of_an_ideal_solar_cell_0.5_μm_thick_by_direct_absorption_percent": 0.0}, "measured": ["Measured: refractive index 1.47 (B1, at 589 nm)."], "structure": {"cell": {"a": 4.796}, "sites": [["Na", "4a", 0, 0, 0], ["H", "4b", 0.5, 0.5, 0.5]], "relaxed_in": "r²SCAN", "starting_structure": "a measured one from the Crystallography Open Database"}, "ground_state": {"method": "r²SCAN", "program": "dft", "energy_above_hull_meV_per_atom": 0, "magnetic_order": "none"}, "notes_on_the_results": {"notes": ["Every transition is moved up by 0.55 eV, which makes the least direct gap 5.81 eV, as in HSE06. The band gap in HSE06 is 4.85 eV, and without phonons nothing is absorbed between the two.", "The transition across r²SCAN's least direct gap, at L, is allowed: its Kane energy 2|p|²/m is 6.10 eV, as a mean over polarisations.", "Up to 13 eV, the mean ε₂, smoothed, has a peak of 11 at 6.6 eV.", "The onsets share the error of HSE06's gap. In our tests on crystals other than halides to which it gave 4 to 6 eV, HSE06 missed 14 measured band gaps by 0.4 eV on average, nearly always too narrow, and 28 edges of absorption by as much, either way.", "The remaining notes are on the crystal's structure and ground state.", "Its volume ends 5% smaller than in the measured structure from which it began, which is beyond the usual error."]}, "run_times": {"this_property": ["HSE06 single point with band energies (2 atoms, 6×6×6 k-mesh, bands at 1 k-point): 5 s on 16 vCPUs (AMD EPYC).", "r²SCAN single point with independent-particle optics, 2 runs (2 atoms, 8×8×8 k-mesh): 2 s (7 empty bands) and 2 s (1 k-point for the optics, 5 empty bands) on 4 vCPUs (AMD EPYC).", "Together these used 96 vCPU-seconds."]}}